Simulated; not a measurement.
{"formula": "Zr8Sb", "space_group": "I4/mmm", "property": "Bader charges", "method": {"name": "r²SCAN, with Bader's analysis of the density", "program": "our DFT code", "known_error": "In our tests on over 100 crystals, our DFT code's and VASP's mean charges of an element differed by 0.01 e in the median, and by about 0.3 e at most, in perchlorates, where our DFT code's match a calculation with all the electrons."}, "notes": ["Sites are numbered by element in the order of the structure's list, and are given only where an element's atoms differ by 0.05 e or more.", "A Bader charge is not an oxidation state: in a salt it's usually smaller, and in an alloy it also counts how the atoms share the space.", "Our own script averages the atoms' charges, and gives any maximum of the density on a bond between two like atoms of a non-metal or metalloid to those atoms.", "Electrons between the atoms, as in an electride, count as an atom's unless the density has a maximum there.", "The values leave out spin–orbit coupling."], "values": {"mean_charges_e": {"Zr": 0.21, "Sb": -1.63}, "charges_of_unlike_sites_e": {"Zr1": 0.15, "Zr2": 0.27}, "mean_basin_volumes_Å3": {"Zr": 21.8, "Sb": 31.0}, "electrons_outside_the_atoms_per_formula_unit": 0.04}, "structure": {"cell": {"a": 9.746, "c": 4.329}, "sites": [["Zr", "8h", 0.3342, 0.3342, 0], ["Zr", "8i", 0.3315, 0, 0], ["Sb", "2a", 0, 0, 0]], "relaxed_in": "r²SCAN", "starting_structure": "a calculated one from the Alexandria database"}, "ground_state": {"method": "r²SCAN", "program": "our DFT code", "energy_above_hull_meV_per_atom": 71, "magnetic_order": "none"}, "notes_on_the_results": {"notes": ["The density has maxima away from the nuclei, whose 0.04 electrons per formula unit belong to no atom."]}, "run_times": {"this_property": ["Our DFT code, r²SCAN single point with Bader charges (9 atoms, 648 k-points): 33 s on 4 vCPUs (AMD EPYC)."]}}